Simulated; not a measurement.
{"formula": "Ce3NiPt2InSn2", "space_group": "Amm2", "property": "Bader charges", "method": {"name": "r²SCAN, with Bader's analysis of the density", "program": "our DFT code", "known_error": "In our tests on over 100 crystals, our DFT code's and VASP's mean charges of an element differed by 0.01 e in the median, and by about 0.3 e at most, in perchlorates, where our DFT code's match a calculation with all the electrons."}, "notes": ["A Bader charge is not an oxidation state: in a salt it's usually smaller, and in an alloy it also counts how the atoms share the space.", "Our own script averages the atoms' charges, and gives any maximum of the density on a bond between two like atoms of a non-metal or metalloid to those atoms.", "Electrons between the atoms, as in an electride, count as an atom's unless the density has a maximum there.", "The values leave out spin–orbit coupling.", "The remaining notes are on the crystal's structure and ground state.", "r²SCAN leaves the 4f electron of trivalent Ce at the Fermi level, which can make an insulator a metal. A partly filled 4f shell has several states in r²SCAN, and a calculation can end in one that is up to 0.1 eV per atom above the lowest.", "r²SCAN can give a metal moments that are too large, or that the real one lacks, and can choose the wrong order."], "caution": "The crystal's structure or ground state is in some doubt; see the notes after the results.", "values": {"mean_charges_e": {"Ce": 1.47, "Ni": -0.69, "Pt": -1.57, "In": -0.07, "Sn": -0.26}, "mean_basin_volumes_Å3": {"Ce": 20.5, "Ni": 16.8, "Pt": 26.8, "In": 22.4, "Sn": 24.1}}, "structure": {"cell": {"a": 4.068, "b": 13.139, "c": 7.582}, "sites": [["Ce", "2a", 0, 0, 0], ["Ce", "4d", 0, 0.2074, 0.3769], ["Ni", "2a", 0, 0, 0.5955], ["Pt", "4e", 0.5, 0.1658, 0.0852], ["In", "2b", 0.5, 0, 0.345], ["Sn", "4e", 0.5, 0.1196, 0.703]], "relaxed_in": "r²SCAN", "starting_structure": "a calculated one from the Open Quantum Materials Database"}, "ground_state": {"method": "r²SCAN", "program": "our DFT code", "energy_above_hull_meV_per_atom": 0, "magnetic_order": "antiferromagnetic", "kind_of_order_is_decided_in_this_method": false}, "notes_on_the_results": {"notes": ["The remaining notes are on the crystal's structure and ground state.", "The magnetic order is undecided, since the lowest states are too close to rank with confidence.", "Spin–orbit coupling takes the ground state's density of states at the Fermi level from 0.81 to 1.19 per eV per atom. So large a change may come from a sharp peak, and is then unreliable."]}, "run_times": {"this_property": ["Our DFT code, r²SCAN single point with Bader charges (18 atoms, 240 k-points, spin-polarised): 8.2 min on 16 vCPUs (Intel Xeon)."]}}